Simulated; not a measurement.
{"formula": "Sr2ZnGe2O7", "space_group": "P-42_1m", "property": "pair of antisites", "of": {"defect": "Ge and Zn on each other's sites", "charge": 0}, "method": {"name": "r²SCAN supercell, relaxed in a fixed cell", "program": "dft", "known_error": "It wasn't checked against measurement; in our tests larger cells changed it by up to 0.52 eV, and may change it by more where the two atoms aren't neighbours or leave their sites."}, "notes": ["Two nearby atoms of unlike elements, from among Ge, Sr and Zn, were exchanged in a supercell of 96 atoms that repeats every 11.5 Å, and all atoms were relaxed in the fixed cell.", "Only the neutral defect was calculated, though in a crystal with a gap a charged one may cost less.", "The remaining notes are on the crystal's structure and ground state.", "The gap in r²SCAN is typically 20 to 30% too narrow, by our tests."], "structure": {"cell": {"a": 8.153, "c": 5.33}, "sites": [["Sr", "4e", 0.1651, 0.6651, 0.4932], ["Zn", "2a", 0, 0, 0], ["Ge", "4e", 0.3569, 0.8569, 0.0474], ["O", "2c", 0, 0.5, 0.8199], ["O", "4e", 0.3616, 0.8616, 0.7245], ["O", "8f", 0.082, 0.1787, 0.7931]], "relaxed_in": "r²SCAN", "starting_structure": "a measured one from the Crystallography Open Database"}, "values": {"energy_to_exchange_two_nearby_atoms_eV": 1.5}, "ground_state": {"method": "r²SCAN", "program": "dft", "energy_above_hull_meV_per_atom": 0, "magnetic_order": "none"}, "notes_on_the_results": {"notes": ["The cheapest pair is Ge–Zn (3.15 Å), whose exchange takes 1.50 eV.", "The mean distance to the atoms that were nearest to each site goes from 1.76 to 1.97 Å with Zn on Ge's site (4 O, which end at 1.85 to 2.15 Å) and from 1.95 to 1.76 Å with Ge on Zn's site (4 O). The only distance that shortens by 0.4 Å or more, to under 3.6 Å, is Ge–O, from 3.71 to 3.28 Å.", "The crystal's gap in r²SCAN is 3.77 eV, and the swap leaves 8.0 electrons in it, about 0.7 eV above the valence band (from 0.4 to 0.9 eV in this cell). Further filled levels lie up to about 0.2 eV above the valence band.", "A learned potential (PET-OMat) gave DFT its first guess, and found no other low minimum by pushing the atoms around this pair, leaving aside any in which it goes back. Further pairs were relaxed only with that potential, which puts Sr–Zn (4.02 Å), Sr–Zn (4.07 Å), Ge–Sr (3.51 Å) and 2 more higher, though it can misrank them."]}, "run_times": {"this_property": ["The learned potential PET-OMat, relaxations of a supercell with an antisite pair (96 atoms, 6 defect positions): 2.5 min on 16 vCPUs (AMD EPYC).", "r²SCAN relaxation in a fixed cell, 2 runs (96 atoms, 9 k-points): 52 s (5 steps) and 67 s (6 steps) on 16 vCPUs (AMD EPYC).", "r²SCAN single point, 3 runs (96 atoms): from 50 s (16 k-points) to 75 s (9 k-points, spin-polarised) on 16 vCPUs (AMD EPYC), summing to 3.3 min.", "r²SCAN single point, 2 runs (24 atoms): 16 s (36 k-points) and 21 s (64 k-points) on 4 vCPUs (AMD EPYC).", "Together these used 2.1 vCPU-hours.", "Its runs, timed or not, include those on the perfect crystal."]}}